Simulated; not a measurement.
{"series": "Capture at the (-1/-2) level of Al_Ga in crystalline InGaZnO₄, with Ga and Zn ordered in rows, alone and with a neighbouring defect", "what_changes": "the neighbour", "about": "These values are gathered from the members' own records, and the series may have further members that aren't given here. A pair of members is compared in the methods that have both. The methods disagree on it if two put it in opposite orders, each by more than any stated margin, and it's otherwise too close to tell if one is within that margin. Signs are counted likewise. A percentage is null where the mean size is within the margin. Agreement between methods doesn't show that they're right.", "quantities": [{"quantity": "the level above the valence band, in eV", "methods_and_checks": ["DFT, in supercells of 120 to 224 sites, with the screened hybrid HSE06, r²SCAN with 1/ε∞ of exact exchange (DD-r²SCAN), the middle-range hybrid HISS and plain r²SCAN. Each has its own band edges and its own curves, along the line between the two charges' minima. A small v is a vacancy. HSE06's levels passed their lab check, missing 55 measured ones, mostly in Si, Ge and GaN, by 0.13 eV on average (10% of the gap), while HISS's and r²SCAN's failed it. HSE06's differences within a host missed by 0.14 eV, nearly their own mean size, its only three in oxides were about 0.4 eV too shallow, and no gate oxide or silicon nitride was checked."], "members": [{"member": "Al_Ga–v_In", "note": "It lies on site 2 of In's 2 kinds (6 O at a mean 2.19 Å in the crystal). -1 is never the stable charge. Its own record has further notes.", "HSE06": 1.32, "DD-r²SCAN": 2.0, "HISS": 1.9}, {"member": "Al_Ga–v_Zn", "note": "-1 is never the stable charge. Its own record has further notes.", "HSE06": 1.13, "DD-r²SCAN": 1.81, "HISS": 1.7, "r²SCAN": 0.52}, {"member": "Al_Ga–O_i", "note": "-1 is never the stable charge. Its own record has further notes.", "HSE06": 2.38, "DD-r²SCAN": 3.01, "HISS": 2.92, "r²SCAN": 1.53}]}, {"quantity": "the mean of the two charges' relaxation energies, in eV", "methods_and_checks": ["DFT, in supercells of 120 to 224 sites, with the screened hybrid HSE06, r²SCAN with 1/ε∞ of exact exchange (DD-r²SCAN), the middle-range hybrid HISS and plain r²SCAN. Each has its own band edges and its own curves, along the line between the two charges' minima. A small v is a vacancy. These missed their lab check: 20 in HSE06, mostly in GaN, were too large by 0.17 eV on average (53% of their mean), as an offset and not a factor, though changes within a host were good to 28%."], "members": [{"member": "Al_Ga–v_In", "note": "It lies on site 2 of In's 2 kinds (6 O at a mean 2.19 Å in the crystal). -1 is never the stable charge. Its own record has further notes. r²SCAN's rests on an extended curve.", "HSE06": 1.08, "DD-r²SCAN": 1.24, "HISS": 1.33, "r²SCAN": 0.36}, {"member": "Al_Ga–v_Zn", "note": "-1 is never the stable charge. Its own record has further notes. r²SCAN's rests on an extended curve.", "HSE06": 1.08, "DD-r²SCAN": 1.31, "HISS": 1.41, "r²SCAN": 0.38}, {"member": "Al_Ga–O_i", "note": "-1 is never the stable charge. Its own record has further notes.", "HSE06": 1.6, "DD-r²SCAN": 1.72, "HISS": 1.85, "r²SCAN": 1.25}], "agreement": {"margin": 0.03, "all methods": {"on_each_member's_sign": {"agree": 3, "disagree": 0}, "on_each_pair's_order": {"agree": 2, "disagree": 0}}, "DD-r²SCAN against HSE06": {"on_each_member's_sign": {"agree": 3, "disagree": 0}, "on_each_pair's_order": {"agree": 2, "disagree": 0}, "mean_difference": 0.17, "mean_absolute_difference_as_percent_of_the_mean_size": 13.6, "mean_absolute_difference_in_changes_between_members_as_percent_of_their_mean_size": 21.2}, "HISS against HSE06": {"on_each_member's_sign": {"agree": 3, "disagree": 0}, "on_each_pair's_order": {"agree": 2, "disagree": 0}, "mean_difference": 0.277, "mean_absolute_difference_as_percent_of_the_mean_size": 22.1, "mean_absolute_difference_in_changes_between_members_as_percent_of_their_mean_size": 15.4}, "r²SCAN against HSE06": {"on_each_member's_sign": {"agree": 3, "disagree": 0}, "on_each_pair's_order": {"agree": 2, "disagree": 0}, "mean_difference": -0.59, "mean_absolute_difference_as_percent_of_the_mean_size": 47.1, "mean_absolute_difference_in_changes_between_members_as_percent_of_their_mean_size": 71.2}}}, {"quantity": "the classical barrier to capturing an electron, in eV, where the level is in the gap and the curves give one under 2.5", "methods_and_checks": ["DFT, in supercells of 120 to 224 sites, with the screened hybrid HSE06, r²SCAN with 1/ε∞ of exact exchange (DD-r²SCAN), the middle-range hybrid HISS and plain r²SCAN. Each has its own band edges and its own curves, along the line between the two charges' minima. A small v is a vacancy. These missed their lab check: half of 16 in HSE06 were 0.12 to 2.3 eV where the measured activation energy is under 0.09, so a high one doesn't show that the real capture is slow."], "members": [{"member": "Al_Ga–v_In", "note": "It lies on site 2 of In's 2 kinds (6 O at a mean 2.19 Å in the crystal). -1 is never the stable charge. Its own record has further notes. HSE06's, DD-r²SCAN's and r²SCAN's rest on an extended curve.", "HSE06": 0.04}, {"member": "Al_Ga–v_Zn", "note": "-1 is never the stable charge. Its own record has further notes.", "HSE06": 0.04}, {"member": "Al_Ga–O_i", "note": "-1 is never the stable charge. Its own record has further notes."}]}, {"quantity": "the classical barrier to capturing a hole, in eV, where the level is in the gap and the curves give one under 2.5", "methods_and_checks": ["DFT, in supercells of 120 to 224 sites, with the screened hybrid HSE06, r²SCAN with 1/ε∞ of exact exchange (DD-r²SCAN), the middle-range hybrid HISS and plain r²SCAN. Each has its own band edges and its own curves, along the line between the two charges' minima. A small v is a vacancy. These missed their lab check: half of 16 in HSE06 were 0.12 to 2.3 eV where the measured activation energy is under 0.09, so a high one doesn't show that the real capture is slow."], "members": [{"member": "Al_Ga–v_In", "note": "It lies on site 2 of In's 2 kinds (6 O at a mean 2.19 Å in the crystal). -1 is never the stable charge. Its own record has further notes. HSE06's, DD-r²SCAN's, HISS's and r²SCAN's rest on an extended curve.", "HSE06": 0.02, "HISS": 0.09, "r²SCAN": 0.01}, {"member": "Al_Ga–v_Zn", "note": "-1 is never the stable charge. Its own record has further notes. HSE06's, DD-r²SCAN's, HISS's and r²SCAN's rest on an extended curve.", "HSE06": 0.0, "DD-r²SCAN": 0.09, "HISS": 0.02, "r²SCAN": 0.02}, {"member": "Al_Ga–O_i", "note": "-1 is never the stable charge. Its own record has further notes. HSE06's, DD-r²SCAN's, HISS's and r²SCAN's rest on an extended curve."}]}]}